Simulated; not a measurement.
{"material": "A free film of brookite (Pbca) TiO2 with (100) faces, 6 layers of cations thick, at its crystal's own lattice, with 1 × (O replaced by NH) on each face of the cell", "series": ["A free film of brookite (Pbca) TiO2 with (100) faces, 6 layers of cations thick, at its crystal's own lattice, with both faces ended alike. What changes is the ending."], "method": "Plane-wave PAW DFT in VASP 6.6.1, with static nuclei and a 600 eV cutoff, on a neutral periodic film of Ti12O22N2H2 with 14 Å of vacuum and a dipole correction. It was cut from the crystal's r²SCAN+rVV10 structure (indexed on a cell of 9.167, 5.441 and 5.123 Å at 90.0°, 90.0° and 90.0°), with a face of 5.123 × 5.441 Å at 90.0°. Energies are on a 2×2 k-mesh that is shifted off Γ. Levels are on a 2×2 one with Γ, which can miss a band's edge, and so are HSE06's energies, as differences from r²SCAN+rVV10's. One-shot HSE06 is HSE06's energy and levels on r²SCAN+rVV10's orbitals, without self-consistency. There is no vibrational energy, substrate or electrode. The learned potential PET-MAD, with an electrostatic term of ours, relaxed 972 arrangements of a face on 3 cuts of the crystal, with the inside held, and then 53 whole films. With its steps, r²SCAN+rVV10 relaxed 1 structure. No larger cell was searched, and no other phase unless the film fell into it. Every atom was free, with no symmetry. The other functionals' values are single points on that structure and on its crystal's. By our own marks, a film keeps its phase if at most a twentieth of its middle layers' bonds break, as few are new, and as vectors they lie within 0.35 Å of the crystal's on average. A bond that moves by over 1.2 Å counts as broken.", "known_errors": ["We have no measured energy for this sort of ending.", "The crystals' ionisation energies in HSE06, one-shot or self-consistent, against 9 from photoemission on oxides and GaN: 7% off on average (our mark is 10%), and 3 are too large in size; the changes between them are 71% off (mark 50%), and 24 of 27 go the right way. This missed our marks.", "A search with twice the effort, from another seed, found a lower form, by over 0.02 J/m², in 3 of 34 films with an ending or moved ions that keep their phase. The largest gain was 0.09 J/m², or 8% of their mean surface energy.", "The records give the forms so found, but a film with no such start may have missed as much.", "With hydrogen on the faces, the levels depend on which of several nearly tied arrangements is lowest. In 33 of our first 94 watered films with several forms, those within 0.1 eV of each other differed by over 0.5 eV in the vacuum's step, and by up to 1.9 eV, or 30% of an ionisation energy.", "In PBEsol, Quantum ESPRESSO's energies for each area differ from VASP's by 1.1% on average, in 82 of our bare films.", "On average over the 83 of our bare TiO2 films that had both, one-shot HSE06 differs from self-consistent HSE06 by 1.2% in the energy for each area, -0.04 eV (-0.4%) in the ionisation energy and +0.40 eV (+10.1%) in the gap.", "All these functionals put the anatase, brookite and α-PbO₂-type crystals under rutile, but calorimetry has the first two 27 and 7 meV per cation over it (Ranade et al., 2002), so comparisons of TiO2's phases are biased against rutile."], "thickness_at_the_crystal's_density_nm": 1.38, "r²SCAN+rVV10_phase": "Of the 36 bonds that its middle has as cut, it has broken 0, and it has made 0 new. As vectors they lie 0.08 Å from the crystal's. The coordination there is 5.8. So it keeps its phase.", "energies": {"about": "The film's energy over that of its crystal and the gases, for the area of its two faces, so it's their mean. The cell takes up 2 NH3 and gives off 2 H2O, as free molecules at 0 K.", "surface_energy_J_per_m2": {"r²SCAN+rVV10": 2.045, "r²SCAN": 1.84, "PBEsol": 1.64, "LDA": 1.824, "one-shot HSE06": 1.616, "HSE06": 1.627, "spread_as_percent_of_the_main_value": 21}, "the_compound's_usual_phase": "rutile (P4₂/mnm)", "the_film's_energy_over_that_phase's_crystal_and_the_gases_meV_per_cation": {"r²SCAN+rVV10": 577.3, "r²SCAN": 504.9, "PBEsol": 433.8, "LDA": 497.3, "one-shot HSE06": 426.0, "HSE06": 430.2}, "its_own_crystal's_part_of_that_meV_per_cation": {"r²SCAN+rVV10": -15.8, "r²SCAN": -28.7, "PBEsol": -41.9, "LDA": -31.7, "one-shot HSE06": -42.7, "HSE06": -41.7}, "coverage": "3.59 × (O replaced by NH) per nm²", "energy_of_the_change_from_the_bare_film_eV": {"for": "each (O replaced by NH)", "r²SCAN+rVV10": 1.17, "r²SCAN": 1.196, "PBEsol": 1.099, "LDA": 1.069, "one-shot HSE06": 1.118, "HSE06": 1.121, "methods_agree_on_the_sign": "yes"}}, "r²SCAN+rVV10_stress": {"about": "The film's stress beyond its crystal's, as the mean of its two faces. It's positive where a face would shrink, and x is along the cell's first axis.", "surface_stress_N_per_m": {"xx": -4.73, "yy": -1.23, "xy": -0.06}}, "levels_eV": {"the_top's_vacuum_over_the_bottom's": {"r²SCAN+rVV10": -0.01, "r²SCAN": -0.01, "PBEsol": -0.01, "LDA": -0.01, "HSE06": -0.01}, "about_the_edges": "Against the vacuum beside each face. The film's own edges are its last filled and first empty levels, wherever in the film they lie. The crystal's edges are those of the bulk, placed by the mean potential at the middle layers' cations, so they leave out surface states and confinement.", "the_film's_own_edges": {"r²SCAN+rVV10": {"top": {"ionisation_energy": 6.47, "electron_affinity": 4.32}, "bottom": {"ionisation_energy": 6.48, "electron_affinity": 4.33}, "gap": 2.15}, "one-shot HSE06": {"top": {"ionisation_energy": 7.01, "electron_affinity": 3.48}, "bottom": {"ionisation_energy": 7.02, "electron_affinity": 3.49}, "gap": 3.54}, "HSE06": {"top": {"ionisation_energy": 7.08, "electron_affinity": 3.91}, "bottom": {"ionisation_energy": 7.09, "electron_affinity": 3.92}, "gap": 3.17}}, "the_crystal's_edges": {"r²SCAN+rVV10": {"top": {"ionisation_energy": 6.95, "electron_affinity": 4.23}, "bottom": {"ionisation_energy": 6.96, "electron_affinity": 4.24}, "gap": 2.72}, "one-shot HSE06": {"top": {"ionisation_energy": 7.66, "electron_affinity": 3.41}, "bottom": {"ionisation_energy": 7.67, "electron_affinity": 3.42}, "gap": 4.25}, "HSE06": {"top": {"ionisation_energy": 7.71, "electron_affinity": 3.84}, "bottom": {"ionisation_energy": 7.71, "electron_affinity": 3.85}, "gap": 3.86}}, "change_in_the_crystal's_ionisation_energy_from_the_bare_film_as_the_faces'_mean": {"r²SCAN+rVV10": -1.06, "one-shot HSE06": -1.06, "HSE06": -1.07, "methods_agree_on_the_sign": "yes"}}, "r²SCAN+rVV10_structure": {"about": "Coordinations are Hoppe's effective ones, with their weighted bond lengths. An anion's charge is Bader's, with its hydrogens'. A face's anions are those down to 1.2 Å under its outer layer of cations.", "space_group_within_0.05_A": "P-1", "its_cut_leaves_two_like_faces": true, "the_crystal": {"coordination": 5.8, "bond_A": 1.943, "bader_charge_e": 2.35, "anions": ["16 O on 3 cations at 1.96 Å, -1.18 e"]}, "layers_of_cations_from_the_top": {"coordination": [4.3, 6.0, 5.8, 5.8, 6.0, 4.3], "bond_A": [1.873, 1.942, 1.944, 1.944, 1.942, 1.873], "bader_charge_e": [2.2, 2.35, 2.35, 2.35, 2.35, 2.2]}, "spacings_between_them_A": [2.286, 2.219, 2.342, 2.219, 2.286], "their_changes_from_the_crystal's_percent": [-3.3, 0.0, -0.9, 0.0, -3.3], "each_face's_anions_and_any_foreign_ones_inside": {"top": ["1 NH on 2 cations at 1.92 Å, -0.95 e", "1 O on 2 cations at 1.84 Å, -1.09 e", "4 O on 3 cations at 1.94 Å, -1.17 e"], "bottom": ["1 NH on 2 cations at 1.92 Å, -0.95 e", "1 O on 2 cations at 1.84 Å, -1.09 e", "4 O on 3 cations at 1.94 Å, -1.17 e"]}, "cell_A": [[5.123, 0.0, 0.0], [0.0, 5.441, 0.0], [0.0, 0.0, 29.4]], "fractional_positions": {"H": "0.0216 0.9027 0.7618; 0.9790 0.0972 0.2382", "N": "0.9435 0.8588 0.7312; 0.0567 0.1406 0.2689", "O": "0.4394 0.6510 0.7289; 0.8105 0.6483 0.6557; 0.3105 0.8515 0.6548; 0.1740 0.3439 0.6544; 0.6748 0.1543 0.6543; 0.5369 0.3908 0.5839; 0.0363 0.1106 0.5836; 0.0364 0.6087 0.5717; 0.5363 0.8920 0.5713; 0.1850 0.8510 0.5028; 0.6850 0.6481 0.5027; 0.3154 0.3510 0.4973; 0.8155 0.1482 0.4972; 0.4642 0.1071 0.4287; 0.9641 0.3906 0.4284; 0.9641 0.8886 0.4165; 0.4635 0.6084 0.4162; 0.3256 0.8448 0.3457; 0.8264 0.6553 0.3456; 0.6896 0.1478 0.3453; 0.1895 0.3506 0.3444; 0.5606 0.3484 0.2712", "Ti": "0.6583 0.8595 0.6931; 0.1622 0.6360 0.6931; 0.8683 0.3807 0.6154; 0.3688 0.1147 0.6153; 0.3587 0.6036 0.5400; 0.8593 0.8942 0.5397; 0.1412 0.1049 0.4604; 0.6419 0.3955 0.4601; 0.6317 0.8845 0.3848; 0.1322 0.6185 0.3846; 0.8379 0.3633 0.3070; 0.3418 0.1397 0.3070"}}, "run_times": ["a crystal's r²SCAN+rVV10 relaxation in VASP, with steps from PET-MAD (24 atoms): 976 s on 16 vCPUs (Intel Xeon).", "a search of the faces with the learned potential PET-MAD, 7 runs (36 to 38 atoms): 89 to 414 s each on 16 vCPUs (AMD EPYC, Intel Xeon).", "a film's r²SCAN+rVV10 relaxation in VASP, with steps from PET-MAD, 2 runs (36 to 38 atoms): 1,150 to 1,456 s each on 16 vCPUs (AMD EPYC, Intel Xeon).", "relaxations with the learned potential PET-MAD, 3 runs (36 to 38 atoms): 23 to 31 s each on 8 vCPUs (AMD EPYC, Intel Xeon).", "a film's single points in VASP, in r²SCAN+rVV10, r²SCAN, PBEsol and the LDA, with Bader's charges by critic2, 2 runs (36 to 38 atoms): 564 to 977 s each on 16 vCPUs (AMD EPYC, Intel Xeon).", "a film's one-shot HSE06 single point in VASP, after one in r²SCAN+rVV10, 2 runs (36 to 38 atoms): 364 to 492 s each on 16 vCPUs (AMD EPYC).", "a film's HSE06 single point in VASP, after one in r²SCAN+rVV10, 2 runs (36 to 38 atoms): 2,184 to 3,885 s each on 32 vCPUs (AMD EPYC).", "a crystal's single points in VASP, in r²SCAN+rVV10, r²SCAN, PBEsol and the LDA, with Bader's charges by critic2, 2 runs (6 to 24 atoms): 170 to 459 s each on 8 vCPUs (AMD EPYC).", "a crystal's one-shot HSE06 single point in VASP, after one in r²SCAN+rVV10, 2 runs (24 atoms): 167 to 318 s each on 16 vCPUs (AMD EPYC).", "a crystal's HSE06 single point in VASP, after one in r²SCAN+rVV10, 3 runs (6 to 24 atoms): 2,179 to 6,388 s each on 32 vCPUs (AMD EPYC).", "a crystal's single points in VASP, in r²SCAN+rVV10, r²SCAN, PBEsol and the LDA, with Bader's charges by critic2 (24 atoms): 640 s on 16 vCPUs (AMD EPYC).", "a crystal's r²SCAN+rVV10 relaxation in VASP, with steps from PET-MAD (6 atoms): 218 s on 8 vCPUs (AMD EPYC).", "a crystal's one-shot HSE06 single point in VASP, after one in r²SCAN+rVV10 (6 atoms): 351 s on 8 vCPUs (AMD EPYC).", "a molecule's r²SCAN+rVV10 relaxation in VASP, and its single points in the other functionals, 2 runs (3 to 4 atoms): 344 to 457 s each on 16 vCPUs (AMD EPYC, Intel Xeon)."]}